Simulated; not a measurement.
{"formula": "Bi3BS6", "space_group": "Cmc2_1", "property": "refractive index and optical absorption", "method": {"name": "r²SCAN by independent particles, moved to HSE06's gap, without excitons, local fields, phonons or spin–orbit coupling", "program": "dft", "known_error": "In our tests on 54 crystals with direct gaps over 1.2 eV, it missed the refractive index measured below the gap by 3% on average, while Abbe numbers were about a quarter too high, and absorption near the edge was often only half the measured."}, "notes": ["Local fields, which are strong in a molecule or a molecular ion, would lower the index most along its bonds, and can halve the birefringence. If p, d or f levels of Bi form a band edge, spin–orbit coupling mixes them, which can brighten a weak or forbidden transition, though not one that parity forbids.", "The onsets share the error of HSE06's gap. In our tests on 56 compounds of Tl, Pb or Bi, HSE06 without spin–orbit coupling missed the measured gap by 0.5 eV on average, and was usually too wide.", "Coordinates of k are in the reciprocal axes of the conventional cell.", "The remaining notes are on the crystal's structure and ground state.", "Without spin–orbit coupling, the gap in r²SCAN of a compound of Pb, Bi or Po can be far wider than the real one, as it is in PbTe and Bi₂Te₃.", "With spin–orbit coupling a gap in r²SCAN is usually too narrow, so it needn't be nearer the real one than the gap without."], "caution": "Some of these results are doubtful; see the notes after them.", "structure": {"cell": {"a": 10.808, "b": 13.447, "c": 6.423}, "sites": [["Bi", "4a", 0, 0.1059, 0], ["Bi", "8b", 0.1842, 0.3932, 0.0679], ["B", "4a", 0, 0.3053, 0.6242], ["S", "4a", 0, 0.2889, 0.3272], ["S", "4a", 0, 0.44, 0.734], ["S", "8b", 0.1474, 0.2451, 0.7522], ["S", "8b", 0.16, 0.0232, 0.2939]], "relaxed_in": "r²SCAN", "starting_structure": "a calculated one from the Alexandria database"}, "values": {"refractive_index_at_long_wavelengths": 3.31, "electronic_permittivity": 11.0, "refractive_index_at_589_nm": 4.04, "refractive_index_at_589_nm_by_polarisation": {"along a": 4.04, "along b": 3.94, "along c": 4.12}, "birefringence_at_long_wavelengths": 0.134, "birefringence_at_589_nm": 0.184, "abbe_number": null, "onset_of_direct_absorption_at_1_per_μm_eV": 2.31, "onset_above_band_gap_eV": 0.35, "onset_of_direct_absorption_at_10_per_μm_eV": 2.4, "direct_absorption_at_589_nm_per_μm": 0.017, "efficiency_of_an_ideal_solar_cell_0.5_μm_thick_by_direct_absorption_percent": 13.9}, "ground_state": {"method": "r²SCAN", "program": "dft", "energy_above_hull_meV_per_atom": 73, "magnetic_order": "none"}, "notes_on_the_results": {"notes": ["Every transition is moved up by 0.36 eV, which makes the least direct gap 1.99 eV, as in HSE06. The band gap in HSE06 is 1.96 eV, and without phonons nothing is absorbed between the two.", "The transition across r²SCAN's least direct gap, at the zone-boundary point k = (0, 1, 0), is forbidden or nearly so: its Kane energy 2|p|²/m is under 0.01 eV. The first transition at that point whose mean Kane energy is 1 eV or more lies 0.48 eV higher.", "Direct absorption that is under 1 per μm, but can still matter in a thick piece, begins at the least direct gap of 1.99 eV.", "The polarisations' onsets lie close together: their spread, from where one reaches 1 per μm to where all do, is 0.04 eV.", "Up to 9 eV, the mean ε₂, smoothed by 0.1 eV, has a peak of 18 at 3.5 eV.", "Light of 589 nm lies above the direct gap, so the index there is the real part of a complex one, which we haven't tested and which can change fast with the wavelength. The mean index rises by 1.0762 from 656 to 486 nm, for an Abbe number of 2.8, which doesn't count, since the crystal absorbs at or near those wavelengths.", "Sunlight (AM1.5G) offers 15.4 mA/cm² above the band gap of 1.96 eV, of which a film 500 nm thick on a mirror, with no reflection at its front, absorbs 9.1. With only the radiative loss of a perfect absorber with that gap, a film's efficiency would be 13.9%.", "Spin–orbit coupling, which is left out, narrows the least direct gap by 0.48 eV, and may move the onsets by as much. The absorption at 589 nm could then be much stronger. A solar cell's efficiency could be far from this one."]}, "run_times": {"this_property": ["HSE06 single point with band energies (20 atoms, 36 k-points, bands at 8 k-points): 36 s on 32 vCPUs (AMD EPYC).", "r²SCAN single point with independent-particle optics (20 atoms, 48 k-points, 12-point k-mesh for the optics, 171 bands, k·p interpolation between the k-points): 81 s on 4 vCPUs (AMD EPYC).", "r²SCAN single point with independent-particle optics (20 atoms, 48 k-points, 1 k-point for the optics, 34 empty bands): 35 s on 4 vCPUs (AMD EPYC).", "Together these used 27 vCPU-minutes."]}}